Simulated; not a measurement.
{"pair": "O–Cs", "atomic_numbers": [8, 55], "series": ["Short-range repulsion between O and another atom", "Short-range repulsion between Cs and another atom"], "about": "The energy of two neutral atoms as they're pushed together, over that of the separate atoms in the same method. It sets how an ion scatters and slows in plasma etching, sputtering and implantation. Each value is that of the lowest electronic state found with the nuclei at rest. A real collision can be too fast to stay in that state, and can eject electrons, and in a solid the neighbours change the last few eV.", "method": "All-electron calculations in PySCF, spin-unrestricted, with scalar relativity (spin-free X2C), Gaussian nuclei, density fitting and no spin–orbit coupling. The basis is Dyall's uncontracted all-electron triple-zeta one, to which we added even-tempered diffuse functions, and d and f functions in its gaps. It has no counterpoise correction. Of the functionals, r²SCAN is the main one, and only ωB97M-V has a term for dispersion.", "search": "At each distance r²SCAN searched the spins and the numbers of filled σ, π, δ and φ orbitals, in the like double-zeta basis, with real orbitals and the symmetry C2v. It moved one electron at a time, tried the neighbouring distances' configurations and orbitals, and tried opposite spins on the two atoms. The other methods ranked up to twelve of its configurations within 2 eV of its lowest, in that basis. Its own lowest few and each of theirs were then run in the triple-zeta basis, where each method gives its lowest. They all start from r²SCAN's orbitals, so they can miss a state that it puts higher or lacks, as where Hartree–Fock would part the two spins further, or slide into another of the same symmetry. No solution's stability was tested, so one may be a saddle point, and too high. For each free atom, up to eight within 2 eV were run in every method. A d-block atom was also run from every high-spin filling of its s and d orbitals, and of their hybrids. Under about 100 eV, Hartree–Fock then made a like search of its own for the pair, and gives the lower of its two results. MP2 and CCSD(T) weren't run on that search's states.", "correlated_methods": "CCSD(T) is unrestricted MP2 in the triple-zeta basis, plus the difference between CCSD(T) and MP2 in the double-zeta one, without its highest empty orbitals. For the pair it's the lowest over the configurations that are lowest in r²SCAN, ωB97M-V or MP2. A run with an amplitude over 0.6 has broken down, and isn't counted, for the pair or for an atom. CCSD(T) also needs the same Hartree–Fock determinant in both bases. So under 100 eV it isn't given where a jump in the difference between their MP2 correlation energies suggests otherwise, as at about 0.2% of points. MP2 and CCSD(T) correlate the outer 33 of the 63 electrons, and are given only at distances where a gap still lies between those and the rest. In MP2 tests of four heavy pairs that freeze shallow shells, that raised the repulsion by up to 4% at 20 to 110 eV, and by up to 16% at a few eV.", "formulas": "ZBL, Kr–C and Molière aren't calculations of this pair. They're the general screened Coulomb formulas that simulators of sputtering and implantation use, with the last two on Firsov's screening length, as in SDTrimSP's manual (Mutzke et al., report IPP 2019-02).", "numerical_checks": "A sample of 89 pairs was searched again, about twice as widely. Atoms with open d shells are the hardest to search, and there is one such atom in 39 of those pairs, and two in 14. Of the sample's 1845 distances, the second search was over 0.05 eV lower at 5 (at worst by 0.08 eV, for Mg–La at 2.2 Å, or 4% of its energy of 2.11 eV), and the first at 4 (at worst by 0.12 eV, for Br–Zr at 2 Å, or 7.1% of its energy of -1.67 eV). At 24 test geometries of 12 pairs, a much finer grid, exact integrals on the same density, and dropping fewer nearly dependent functions each moved r²SCAN's repulsion by at most 0.004 eV, and at most 0.7%.", "lab_check": "This sort of pair hasn't been checked against measurements, which we have only for pairs of noble gases. Pairs of noble gases missed our check against 26 curves of 14 pairs, which were fitted to the scattering of fast beams between 1954 and 1974, and mostly come from one review (Leonas, Sov. Phys. Usp. 15, 266 (1973)). At the middles of those curves, from 0.4 to 78 eV, r²SCAN's closest approach is off by a mean 5.4% (the mark was 5%, the signed mean is +3.7% and the worst 13%), CCSD(T)'s by 5.4% and the ZBL formula's by 9.7%. In its changes between pairs, of a mean 0.61 Å, r²SCAN is off by 21% (the mark was a third), with the right sign in 219 of the 222 over 0.1 Å.", "free_atoms_in_r²SCAN": {"O": {"spin": 2, "highest_filled_level_eV": -7.9}, "Cs": {"spin": 1, "highest_filled_level_eV": -2.32}}, "energies_eV": [{"distance_Å": 0.2, "r²SCAN": 7989.1, "LDA": 7974.5, "PBE0": 7987.3, "ωB97M-V": 7990.5, "Hartree–Fock": 8003.5, "MP2": 7995.8, "CCSD(T)": 7996.8, "ZBL": 8082.5, "Kr–C": 7843.4, "Molière": 7615.2}, {"distance_Å": 0.25, "r²SCAN": 4921.2, "LDA": 4908.6, "PBE0": 4920.1, "ωB97M-V": 4922.5, "Hartree–Fock": 4934.1, "MP2": 4926.0, "CCSD(T)": 4927.2, "ZBL": 5008.7, "Kr–C": 4889.4, "Molière": 4848.5}, {"distance_Å": 0.3, "r²SCAN": 3252.0, "LDA": 3240.7, "PBE0": 3251.1, "ωB97M-V": 3253.2, "Hartree–Fock": 3263.6, "MP2": 3256.0, "CCSD(T)": 3256.8, "ZBL": 3283.5, "Kr–C": 3225.2, "Molière": 3296.6}, {"distance_Å": 0.35, "r²SCAN": 2267.6, "LDA": 2257.2, "PBE0": 2267.1, "ωB97M-V": 2269.2, "Hartree–Fock": 2279.8, "MP2": 2272.0, "CCSD(T)": 2272.6, "ZBL": 2244.2, "Kr–C": 2214.3, "Molière": 2346.4}, {"distance_Å": 0.4, "r²SCAN": 1626.4, "LDA": 1617.3, "PBE0": 1625.8, "ωB97M-V": 1627.9, "Hartree–Fock": 1636.4, "MP2": 1630.2, "CCSD(T)": 1630.8, "ZBL": 1584.6, "Kr–C": 1567.1, "Molière": 1725.6}, {"distance_Å": 0.45, "r²SCAN": 1180.0, "LDA": 1172.0, "PBE0": 1179.5, "ωB97M-V": 1181.3, "Hartree–Fock": 1189.4, "MP2": 1183.4, "CCSD(T)": 1184.0, "ZBL": 1148.7, "Kr–C": 1136.3, "Molière": 1299.5}, {"distance_Å": 0.5, "r²SCAN": 868.3, "LDA": 861.2, "PBE0": 867.9, "ωB97M-V": 869.5, "Hartree–Fock": 877.0, "MP2": 871.3, "CCSD(T)": 871.9, "ZBL": 850.9, "Kr–C": 840.6, "Molière": 996.1}, {"distance_Å": 0.6, "r²SCAN": 496.6, "LDA": 490.9, "PBE0": 496.4, "ωB97M-V": 497.6, "Hartree–Fock": 504.2, "MP2": 499.1, "CCSD(T)": 499.6, "ZBL": 491.4, "Kr–C": 482.9, "Molière": 607.6}, {"distance_Å": 0.7, "r²SCAN": 303.2, "LDA": 298.4, "PBE0": 303.1, "ωB97M-V": 304.1, "Hartree–Fock": 310.0, "MP2": 305.1, "CCSD(T)": 305.7, "ZBL": 298.9, "Kr–C": 291.9, "Molière": 383.5}, {"distance_Å": 0.8, "r²SCAN": 190.4, "LDA": 186.4, "PBE0": 190.4, "ωB97M-V": 191.3, "Hartree–Fock": 196.8, "MP2": 191.8, "CCSD(T)": 192.5, "ZBL": 188.9, "Kr–C": 183.4, "Molière": 247.7}, {"distance_Å": 0.9, "r²SCAN": 117.6, "LDA": 114.3, "PBE0": 117.6, "ωB97M-V": 118.3, "Hartree–Fock": 123.0, "MP2": 118.6, "CCSD(T)": 119.2, "ZBL": 123.0, "Kr–C": 118.7, "Molière": 162.6}, {"distance_Å": 1.0, "r²SCAN": 70.61, "LDA": 68.01, "PBE0": 70.66, "ωB97M-V": 71.18, "Hartree–Fock": 75.07, "MP2": 71.4, "CCSD(T)": 71.84, "ZBL": 82.07, "Kr–C": 78.59, "Molière": 108.2}, {"distance_Å": 1.1, "r²SCAN": 41.35, "LDA": 39.2, "PBE0": 41.41, "ωB97M-V": 41.79, "Hartree–Fock": 45.26, "MP2": 41.96, "CCSD(T)": 42.32, "ZBL": 55.87, "Kr–C": 52.98, "Molière": 72.71}, {"distance_Å": 1.2, "r²SCAN": 23.54, "LDA": 21.68, "PBE0": 23.61, "ωB97M-V": 23.88, "Hartree–Fock": 27.13, "MP2": 24.03, "CCSD(T)": 24.35, "ZBL": 38.7, "Kr–C": 36.21, "Molière": 49.27}, {"distance_Å": 1.3, "r²SCAN": 12.83, "LDA": 11.17, "PBE0": 12.91, "ωB97M-V": 13.11, "Hartree–Fock": 16.28, "MP2": 13.24, "CCSD(T)": 13.55, "ZBL": 27.24, "Kr–C": 25.02, "Molière": 33.62}, {"distance_Å": 1.4, "r²SCAN": 6.422, "LDA": 4.909, "PBE0": 6.543, "ωB97M-V": 6.682, "Hartree–Fock": 9.853, "MP2": 6.794, "CCSD(T)": 7.105, "ZBL": 19.45, "Kr–C": 17.45, "Molière": 23.08}, {"distance_Å": 1.5, "r²SCAN": 2.596, "LDA": 1.187, "PBE0": 2.754, "ωB97M-V": 2.854, "Hartree–Fock": 6.06, "MP2": 2.93, "CCSD(T)": 3.259, "ZBL": 14.07, "Kr–C": 12.25, "Molière": 15.93}, {"distance_Å": 1.6, "r²SCAN": 0.283, "LDA": -1.038, "PBE0": 0.475, "ωB97M-V": 0.549, "Hartree–Fock": 3.755, "MP2": 0.605, "CCSD(T)": 0.927, "ZBL": 10.3, "Kr–C": 8.652, "Molière": 11.04}, {"distance_Å": 1.8, "r²SCAN": -2.068, "LDA": -3.202, "PBE0": -1.841, "ωB97M-V": -1.82, "Hartree–Fock": 1.092, "MP2": -1.67, "CCSD(T)": -1.496, "ZBL": 5.714, "Kr–C": 4.377, "Molière": 5.363}, {"distance_Å": 2.0, "r²SCAN": -3.051, "LDA": -3.967, "PBE0": -2.821, "ωB97M-V": -2.88, "Hartree–Fock": -0.375, "MP2": -2.688, "CCSD(T)": -2.583, "ZBL": 3.293, "Kr–C": 2.246, "Molière": 2.638}], "closest_approach": {"about": "The turning point of a head-on collision with that energy in the centre-of-mass frame, by interpolating each method's energies.", "values": [{"energy_eV": 1, "distance_Å": {"r²SCAN": 1.563, "LDA": 1.507, "PBE0": 1.572, "ωB97M-V": 1.576, "Hartree–Fock": 1.809, "MP2": 1.578, "CCSD(T)": 1.596, "ZBL": 2.475, "Kr–C": 2.247, "Molière": 2.278}, "formulas'_errors_in_%_of_r²SCAN's_distance": {"ZBL": 58.3, "Kr–C": 43.8, "Molière": 45.7}, "of_the_methods_but_Hartree–Fock": {"spread_in_%_of_r²SCAN's_distance": 5.7, "against_ZBL": "all stop the atoms closer together"}}, {"energy_eV": 3, "distance_Å": {"r²SCAN": 1.487, "LDA": 1.445, "PBE0": 1.492, "ωB97M-V": 1.495, "Hartree–Fock": 1.644, "MP2": 1.498, "CCSD(T)": 1.509, "ZBL": 2.035, "Kr–C": 1.913, "Molière": 1.964}, "formulas'_errors_in_%_of_r²SCAN's_distance": {"ZBL": 36.9, "Kr–C": 28.7, "Molière": 32.1}, "of_the_methods_but_Hartree–Fock": {"spread_in_%_of_r²SCAN's_distance": 4.3, "against_ZBL": "all stop the atoms closer together"}}, {"energy_eV": 10, "distance_Å": {"r²SCAN": 1.338, "LDA": 1.315, "PBE0": 1.339, "ωB97M-V": 1.342, "Hartree–Fock": 1.397, "MP2": 1.344, "CCSD(T)": 1.349, "ZBL": 1.61, "Kr–C": 1.558, "Molière": 1.627}, "formulas'_errors_in_%_of_r²SCAN's_distance": {"ZBL": 20.3, "Kr–C": 16.5, "Molière": 21.6}, "of_the_methods_but_Hartree–Fock": {"spread_in_%_of_r²SCAN's_distance": 2.5, "against_ZBL": "all stop the atoms closer together"}}, {"energy_eV": 30, "distance_Å": {"r²SCAN": 1.158, "LDA": 1.146, "PBE0": 1.158, "ωB97M-V": 1.16, "Hartree–Fock": 1.18, "MP2": 1.161, "CCSD(T)": 1.163, "ZBL": 1.272, "Kr–C": 1.251, "Molière": 1.33}, "formulas'_errors_in_%_of_r²SCAN's_distance": {"ZBL": 9.9, "Kr–C": 8.0, "Molière": 14.9}, "of_the_methods_but_Hartree–Fock": {"spread_in_%_of_r²SCAN's_distance": 1.4, "against_ZBL": "all stop the atoms closer together"}}, {"energy_eV": 100, "distance_Å": {"r²SCAN": 0.932, "LDA": 0.926, "PBE0": 0.932, "ωB97M-V": 0.934, "Hartree–Fock": 0.942, "MP2": 0.934, "CCSD(T)": 0.935, "ZBL": 0.951, "Kr–C": 0.941, "Molière": 1.02}, "formulas'_errors_in_%_of_r²SCAN's_distance": {"ZBL": 1.9, "Kr–C": 0.9, "Molière": 9.4}, "of_the_methods_but_Hartree–Fock": {"spread_in_%_of_r²SCAN's_distance": 1.0, "against_ZBL": "all stop the atoms closer together"}}, {"energy_eV": 300, "distance_Å": {"r²SCAN": 0.702, "LDA": 0.699, "PBE0": 0.702, "ωB97M-V": 0.703, "Hartree–Fock": 0.707, "MP2": 0.704, "CCSD(T)": 0.704, "ZBL": 0.699, "Kr–C": 0.694, "Molière": 0.756}, "formulas'_errors_in_%_of_r²SCAN's_distance": {"ZBL": -0.4, "Kr–C": -1.1, "Molière": 7.6}, "of_the_methods_but_Hartree–Fock": {"spread_in_%_of_r²SCAN's_distance": 0.7, "against_ZBL": "they disagree on the sign"}}, {"energy_eV": 1000, "distance_Å": {"r²SCAN": 0.4767, "LDA": 0.4754, "PBE0": 0.4766, "ωB97M-V": 0.4769, "Hartree–Fock": 0.4781, "MP2": 0.4772, "CCSD(T)": 0.4773, "ZBL": 0.4727, "Kr–C": 0.4708, "Molière": 0.4992}, "formulas'_errors_in_%_of_r²SCAN's_distance": {"ZBL": -0.8, "Kr–C": -1.2, "Molière": 4.7}, "of_the_methods_but_Hartree–Fock": {"spread_in_%_of_r²SCAN's_distance": 0.4, "against_ZBL": "all stop the atoms farther apart"}}, {"energy_eV": 3000, "distance_Å": {"r²SCAN": 0.3107, "LDA": 0.3102, "PBE0": 0.3106, "ωB97M-V": 0.3107, "Hartree–Fock": 0.3112, "MP2": 0.3109, "CCSD(T)": 0.3109, "ZBL": 0.3114, "Kr–C": 0.3093, "Molière": 0.3133}, "formulas'_errors_in_%_of_r²SCAN's_distance": {"ZBL": 0.2, "Kr–C": -0.5, "Molière": 0.8}, "of_the_methods_but_Hartree–Fock": {"spread_in_%_of_r²SCAN's_distance": 0.2, "against_ZBL": "all stop the atoms closer together"}}]}, "momentum_transfer_cross_section": {"about": "The classical scattering integral of 1 − cos θ over the impact area, at that energy in the centre-of-mass frame, by our own quadrature. A calculated curve counts only where it's positive, so the pair's attraction is left out. The nuclear stopping is the energy that the moving atom loses to one at rest, integrated over the impact area, and so is that area times half its loss in a head-on collision. It's for the elements' mean masses, and leaves out electronic stopping.", "values": [{"energy_eV": 100, "area_Å²": {"r²SCAN": 3.17, "LDA": 3.13, "PBE0": 3.17, "ωB97M-V": 3.17, "Hartree–Fock": 3.22, "MP2": 3.18, "CCSD(T)": 3.18, "ZBL": 3.41, "Kr–C": 3.34, "Molière": 3.87}, "formulas'_errors_in_%_of_r²SCAN's_area": {"ZBL": 7.6, "Kr–C": 5.4, "Molière": 22.3}, "nuclear_stopping": {"O on Cs": {"energy_in_the_laboratory_eV": 112, "eV_Å²": {"r²SCAN": 68.0, "ZBL": 73.2}}, "Cs on O": {"energy_in_the_laboratory_eV": 931, "eV_Å²": {"r²SCAN": 565.0, "ZBL": 608.0}}}}, {"energy_eV": 300, "area_Å²": {"r²SCAN": 1.93, "LDA": 1.91, "PBE0": 1.93, "ωB97M-V": 1.94, "Hartree–Fock": 1.96, "MP2": 1.94, "CCSD(T)": 1.94, "ZBL": 1.91, "Kr–C": 1.88, "Molière": 2.23}, "formulas'_errors_in_%_of_r²SCAN's_area": {"ZBL": -1.1, "Kr–C": -2.6, "Molière": 15.6}, "nuclear_stopping": {"O on Cs": {"energy_in_the_laboratory_eV": 336, "eV_Å²": {"r²SCAN": 125.0, "ZBL": 123.0}}, "Cs on O": {"energy_in_the_laboratory_eV": 2792, "eV_Å²": {"r²SCAN": 1040.0, "ZBL": 1020.0}}}}, {"energy_eV": 1000, "area_Å²": {"r²SCAN": 0.934, "LDA": 0.928, "PBE0": 0.934, "ωB97M-V": 0.935, "Hartree–Fock": 0.941, "MP2": 0.937, "CCSD(T)": 0.937, "ZBL": 0.917, "Kr–C": 0.908, "Molière": 1.05}, "formulas'_errors_in_%_of_r²SCAN's_area": {"ZBL": -1.9, "Kr–C": -2.8, "Molière": 12.8}, "nuclear_stopping": {"O on Cs": {"energy_in_the_laboratory_eV": 1120, "eV_Å²": {"r²SCAN": 201.0, "ZBL": 197.0}}, "Cs on O": {"energy_in_the_laboratory_eV": 9307, "eV_Å²": {"r²SCAN": 1670.0, "ZBL": 1640.0}}}}, {"energy_eV": 3000, "area_Å²": {"r²SCAN": 0.428, "LDA": 0.426, "PBE0": 0.428, "ωB97M-V": 0.428, "Hartree–Fock": 0.43, "MP2": 0.429, "CCSD(T)": 0.429, "ZBL": 0.421, "Kr–C": 0.417, "Molière": 0.45}, "formulas'_errors_in_%_of_r²SCAN's_area": {"ZBL": -1.6, "Kr–C": -2.5, "Molière": 5.1}, "nuclear_stopping": {"O on Cs": {"energy_in_the_laboratory_eV": 3361, "eV_Å²": {"r²SCAN": 276.0, "ZBL": 272.0}}, "Cs on O": {"energy_in_the_laboratory_eV": 27921, "eV_Å²": {"r²SCAN": 2290.0, "ZBL": 2260.0}}}}]}, "electronic_states": {"about": "In r²SCAN. The screening is the energy as a share of the bare nuclei's repulsion. The spin is the excess of electrons with one spin over those with the other, or 2S. Where S² is well over S(S + 1), the determinant mixes several spin states, and its spin needn't be the true ground state's. Other methods' spins are given where their lowest configuration's differs. A dipole is positive if the second atom's end is. The next configuration's energy is over the lowest's, and is given only where one that was run lies within 1 eV. It has to differ in its numbers of σ, π, δ or φ electrons, or of doubly filled orbitals.", "values": [{"distance_Å": 0.2, "screening": 0.252, "electrons": "25 σ, 28 π, 10 δ", "spin": 3, "S²": 3.75, "highest_filled_level_eV": -2.71, "dipole_D": 3.41, "starts_tried": 22}, {"distance_Å": 0.25, "screening": 0.194, "electrons": "25 σ, 28 π, 10 δ", "spin": 3, "S²": 3.75, "highest_filled_level_eV": -2.99, "dipole_D": 2.72, "starts_tried": 21}, {"distance_Å": 0.3, "screening": 0.154, "electrons": "26 σ, 28 π, 9 δ", "spin": 1, "S²": 0.75, "highest_filled_level_eV": -3.43, "dipole_D": 4.45, "next_configuration_eV": 0.91, "starts_tried": 15}, {"distance_Å": 0.35, "screening": 0.125, "electrons": "26 σ, 28 π, 9 δ", "spin": 1, "S²": 0.75, "highest_filled_level_eV": -1.15, "dipole_D": 2.95, "starts_tried": 12}, {"distance_Å": 0.4, "screening": 0.103, "electrons": "27 σ, 28 π, 8 δ", "spin": 1, "S²": 0.76, "highest_filled_level_eV": -2.34, "dipole_D": -0.73, "next_configuration_eV": 0.12, "starts_tried": 8}, {"distance_Å": 0.45, "screening": 0.0838, "electrons": "27 σ, 28 π, 8 δ", "spin": 1, "S²": 0.76, "highest_filled_level_eV": -2.49, "dipole_D": 0.26, "next_configuration_eV": 0.2, "starts_tried": 8}, {"distance_Å": 0.5, "screening": 0.0685, "electrons": "27 σ, 28 π, 8 δ", "spin": 1, "S²": 0.76, "highest_filled_level_eV": -2.76, "dipole_D": 1.31, "next_configuration_eV": 0.55, "starts_tried": 9}, {"distance_Å": 0.6, "screening": 0.047, "electrons": "27 σ, 28 π, 8 δ", "spin": 1, "S²": 0.75, "highest_filled_level_eV": -3.31, "dipole_D": 1.68, "starts_tried": 9}, {"distance_Å": 0.7, "screening": 0.0335, "electrons": "27 σ, 28 π, 8 δ", "spin": 1, "S²": 0.75, "highest_filled_level_eV": -3.05, "dipole_D": 1.83, "starts_tried": 8}, {"distance_Å": 0.8, "screening": 0.024, "electrons": "27 σ, 28 π, 8 δ", "spin": 1, "S²": 0.75, "highest_filled_level_eV": -2.75, "dipole_D": 1.83, "starts_tried": 8}, {"distance_Å": 0.9, "screening": 0.0167, "electrons": "27 σ, 28 π, 8 δ", "spin": 1, "S²": 0.75, "highest_filled_level_eV": -2.56, "dipole_D": 1.53, "starts_tried": 8}, {"distance_Å": 1.0, "screening": 0.0111, "electrons": "27 σ, 28 π, 8 δ", "spin": 1, "S²": 0.75, "highest_filled_level_eV": -2.51, "dipole_D": 1.21, "starts_tried": 8}, {"distance_Å": 1.1, "screening": 0.00718, "electrons": "27 σ, 28 π, 8 δ", "spin": 1, "S²": 0.75, "highest_filled_level_eV": -2.63, "dipole_D": 0.9, "starts_tried": 8}, {"distance_Å": 1.2, "screening": 0.00446, "electrons": "27 σ, 28 π, 8 δ", "spin": 1, "S²": 0.75, "highest_filled_level_eV": -2.85, "dipole_D": 0.92, "starts_tried": 6}, {"distance_Å": 1.3, "screening": 0.00263, "electrons": "27 σ, 28 π, 8 δ", "spin": 1, "S²": 0.75, "highest_filled_level_eV": -3.08, "dipole_D": 1.22, "starts_tried": 6}, {"distance_Å": 1.4, "screening": 0.00142, "electrons": "27 σ, 28 π, 8 δ", "spin": 1, "S²": 0.75, "highest_filled_level_eV": -3.35, "dipole_D": 1.69, "starts_tried": 6}, {"distance_Å": 1.5, "screening": 0.000615, "electrons": "27 σ, 28 π, 8 δ", "spin": 1, "S²": 0.75, "highest_filled_level_eV": -3.65, "dipole_D": 2.27, "starts_tried": 5}, {"distance_Å": 1.6, "screening": 7.16e-05, "electrons": "27 σ, 28 π, 8 δ", "spin": 1, "S²": 0.75, "highest_filled_level_eV": -4.0, "dipole_D": 2.9, "starts_tried": 5}, {"distance_Å": 1.8, "screening": -0.000587, "electrons": "27 σ, 28 π, 8 δ", "spin": 1, "S²": 0.76, "highest_filled_level_eV": -4.82, "dipole_D": 4.19, "starts_tried": 6}, {"distance_Å": 2.0, "screening": -0.000963, "electrons": "27 σ, 28 π, 8 δ", "spin": 1, "S²": 0.76, "highest_filled_level_eV": -4.97, "dipole_D": 5.45, "starts_tried": 6}]}, "convergence_with_the_basis": [{"distance_Å": 0.3, "r²SCAN_eV": {"double_zeta": 3278.9, "triple_zeta": 3252.0, "quadruple_zeta": 3248.5}, "triple_over_quadruple_in_%": 0.1}, {"distance_Å": 0.7, "r²SCAN_eV": {"double_zeta": 310.2, "triple_zeta": 303.2, "quadruple_zeta": 302.5}, "triple_over_quadruple_in_%": 0.2}, {"distance_Å": 1.2, "r²SCAN_eV": {"double_zeta": 24.16, "triple_zeta": 23.54, "quadruple_zeta": 23.45}, "triple_over_quadruple_in_%": 0.4}, {"distance_Å": 1.5, "r²SCAN_eV": {"double_zeta": 2.77, "triple_zeta": 2.596, "quadruple_zeta": 2.541}, "triple_over_quadruple_in_%": 2.1}], "against_VASP": {"about": "How close VASP's PAW files can come. These are other runs than those above: r²SCAN without spin and with Fermi smearing of 0.3 eV, for the pair and its atoms, so that both codes treat spin and occupations alike. The values are free energies. VASP had its PBE-made files, a cubic box of 11 Å and the stated cutoff. Its error is against PySCF with all electrons, and includes those of its frozen cores, its overlapping spheres, its cutoff and its box, and that of PySCF's basis. The box's reached 3.5% in tests with Cs, at 3 eV. VASP's error is given as a percentage only where the all-electron repulsion is over 3 eV. A null is a run that didn't converge or finish, as VASP's may not where its spheres overlap far.", "values": [{"distance_Å": 0.8, "all_electrons_eV": 188.8, "VASP_eV": {"O and Cs_sv at 400 eV": 211.0, "O_h_GW and Cs_sv_GW at 900 eV": 205.3}, "error_in_%": {"O and Cs_sv at 400 eV": 11.8, "O_h_GW and Cs_sv_GW at 900 eV": 8.7}}, {"distance_Å": 0.9, "all_electrons_eV": 115.9, "VASP_eV": {"O and Cs_sv at 400 eV": 133.9, "O_h_GW and Cs_sv_GW at 900 eV": 132.4}, "error_in_%": {"O and Cs_sv at 400 eV": 15.5, "O_h_GW and Cs_sv_GW at 900 eV": 14.3}}, {"distance_Å": 1.0, "all_electrons_eV": 68.96, "VASP_eV": {"O and Cs_sv at 400 eV": 82.82, "O_h_GW and Cs_sv_GW at 900 eV": 84.0}, "error_in_%": {"O and Cs_sv at 400 eV": 20.1, "O_h_GW and Cs_sv_GW at 900 eV": 21.8}}, {"distance_Å": 1.1, "all_electrons_eV": 39.72, "VASP_eV": {"O and Cs_sv at 400 eV": 49.7, "O_h_GW and Cs_sv_GW at 900 eV": 53.17}, "error_in_%": {"O and Cs_sv at 400 eV": 25.1, "O_h_GW and Cs_sv_GW at 900 eV": 33.9}}, {"distance_Å": 1.2, "all_electrons_eV": 21.92, "VASP_eV": {"O and Cs_sv at 400 eV": 28.68, "O_h_GW and Cs_sv_GW at 900 eV": 32.49}, "error_in_%": {"O and Cs_sv at 400 eV": 30.8, "O_h_GW and Cs_sv_GW at 900 eV": 48.2}}, {"distance_Å": 1.3, "all_electrons_eV": 11.22, "VASP_eV": {"O and Cs_sv at 400 eV": 15.62, "O_h_GW and Cs_sv_GW at 900 eV": 17.73}, "error_in_%": {"O and Cs_sv at 400 eV": 39.3, "O_h_GW and Cs_sv_GW at 900 eV": 58.1}}, {"distance_Å": 1.4, "all_electrons_eV": 4.821, "VASP_eV": {"O and Cs_sv at 400 eV": 7.657, "O_h_GW and Cs_sv_GW at 900 eV": 7.822}, "error_in_%": {"O and Cs_sv at 400 eV": 58.9, "O_h_GW and Cs_sv_GW at 900 eV": 62.3}}, {"distance_Å": 1.5, "all_electrons_eV": 1.009, "VASP_eV": {"O and Cs_sv at 400 eV": 2.85, "O_h_GW and Cs_sv_GW at 900 eV": 1.986}}, {"distance_Å": 1.6, "all_electrons_eV": -1.268, "VASP_eV": {"O and Cs_sv at 400 eV": -0.055, "O_h_GW and Cs_sv_GW at 900 eV": -1.032}}, {"distance_Å": 1.8, "all_electrons_eV": -3.455, "VASP_eV": {"O and Cs_sv at 400 eV": -2.896, "O_h_GW and Cs_sv_GW at 900 eV": -3.359}}, {"distance_Å": 2.0, "all_electrons_eV": -4.234, "VASP_eV": {"O and Cs_sv at 400 eV": -3.935, "O_h_GW and Cs_sv_GW at 900 eV": -4.117}}]}, "run_times": ["a free atom's levels in PySCF, in r²SCAN and then Hartree–Fock, to choose its frozen core, 2 runs (1 atoms): 2 to 6 s each on 16 vCPUs (AMD EPYC).", "all-electron runs of a free atom in PySCF: a search of its configurations in r²SCAN, and then LDA, PBE0, ωB97M-V, Hartree–Fock, MP2 and CCSD(T), 2 runs (1 atoms): 7 to 73 s each on 16 vCPUs (AMD EPYC).", "all-electron runs of the pair at each distance in PySCF: a search of its configurations in r²SCAN, and then LDA, PBE0, ωB97M-V, Hartree–Fock, MP2 and CCSD(T) (2 atoms): 1,998 s on 32 vCPUs (AMD EPYC).", "a search of the pair's configurations, in all-electron Hartree–Fock in PySCF (2 atoms): 235 s on 16 vCPUs (AMD EPYC).", "all-electron r²SCAN single points without spin in PySCF, of the pair and its atoms (2 atoms): 98 s on 16 vCPUs (AMD EPYC)."]}